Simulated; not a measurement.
{"formula": "LiSrCrF6", "space_group": "P312", "property": "refractive index and optical absorption", "method": {"name": "r²SCAN+U by independent particles, moved to HSE06's gap, without excitons, local fields, phonons or spin–orbit coupling", "program": "dft", "known_error": "We have no test on magnets, and in our tests on 54 other crystals with direct gaps over 1.2 eV, it missed the refractive index measured below the gap by 3% on average."}, "notes": ["In a magnet one shift for all transitions is crude, and those within an ion's own shell, which colour many such crystals, are missing.", "The onsets share the error of HSE06's gap. In our tests on 44 magnetic insulators of 3d metals, HSE06 missed the measured gap, mostly an edge of absorption, by 0.7 eV on average, and was usually too wide.", "The remaining notes are on the crystal's structure and ground state.", "In our tests on five chlorides and bromides, the gap in r²SCAN with a U was up to 1.5 eV too narrow. We have tested no fluoride, whose gap may be several eV too narrow.", "r²SCAN+U can choose the wrong magnetic order, or give one to a crystal that really has none."], "caution": "The crystal's structure or ground state is in some doubt; see the notes after the results.", "values": {"refractive_index_at_long_wavelengths": 1.46, "electronic_permittivity": 2.13, "refractive_index_at_589_nm": 1.47, "birefringence_at_long_wavelengths": 0.001, "birefringence_at_589_nm": 0.001, "abbe_number": 81, "onset_of_direct_absorption_at_1_per_μm_eV": 6.1, "onset_above_band_gap_eV": 0.13, "onset_of_direct_absorption_at_10_per_μm_eV": 8.61, "direct_absorption_at_589_nm_per_μm": 0, "efficiency_of_an_ideal_solar_cell_0.5_μm_thick_by_direct_absorption_percent": 0.0}, "structure": {"cell": {"a": 5.153, "c": 5.225}, "sites": [["Li", "1a", 0, 0, 0], ["Sr", "1d", "1/3", "2/3", 0.5], ["Cr", "1e", "2/3", "1/3", 0], ["F", "6l", 0.349, 0.0408, 0.2076]], "relaxed_in": "r²SCAN+U (U = 1 eV on Cr)", "starting_structure": "a calculated one from the Alexandria database"}, "ground_state": {"method": "r²SCAN+U", "program": "dft", "energy_above_hull_meV_per_atom": 0, "magnetic_order": "ferromagnetic", "kind_of_order_is_decided_in_this_method": false}, "notes_on_the_results": {"notes": ["Every transition is moved up by 1.76 eV, which makes the least direct gap 6.01 eV, as in HSE06. The band gap in HSE06 is 5.97 eV, and without phonons nothing is absorbed between the two.", "The transition across r²SCAN+U's least direct gap, at L, is forbidden or nearly so: its Kane energy 2|p|²/m is under 0.01 eV. No transition at that point up to 3.0 eV higher has a mean Kane energy of 1 eV.", "The polarisations' onsets lie close together: their spread, from where one reaches 1 per μm to where all do, is 0.04 eV.", "Up to 13 eV, the mean ε₂, smoothed by 0.1 eV, has peaks of 3.2 at 10.0 eV and 1.6 at 11.3 eV.", "The remaining notes are on the crystal's structure and ground state.", "The magnetic order is undecided, since the lowest states are too close to rank with confidence.", "The gap depends on the order: in r²SCAN+U and on the same k-points, another state, with opposed spins and no net moment, has a gap that is 0.09 eV wider."]}, "run_times": {"this_property": ["HSE06 single point with band energies (9 atoms, 4×4×4 k-mesh, bands at 2 k-points, spin-polarised): 33 s on 16 vCPUs (Intel Xeon).", "r²SCAN+U single point with independent-particle optics (9 atoms, 8×8×8 k-mesh, 73 bands, k·p interpolation between the k-points, spin-polarised): 1.9 min on 4 vCPUs (Intel Xeon).", "r²SCAN+U single point with independent-particle optics (9 atoms, 8×8×8 k-mesh, 1 k-point for the optics, 26 empty bands, spin-polarised): 46 s on 4 vCPUs (AMD EPYC).", "Together these used 19 vCPU-minutes."]}}